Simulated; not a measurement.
{"property": "adsorption energy", "adsorbate": "SiF2", "adsorbate_name": "silicon difluoride", "adsorbate_formula": "F2Si", "surface": "Ru(0001), with a quarter layer of O in hcp hollows (2×2)", "series": ["Adsorption of SiF2 on the metals, nitrides and oxides that meet in selective deposition, changing the surface", "Adsorption of SiF2 on Ru(0001), changing how the surface is ended"], "definition": "The energy of the slab with one adsorbate, less those of the relaxed clean slab and the free adsorbate, so that a negative one means binding. It has no zero-point, thermal or spin–orbit term.", "method": "Plane-wave PAW DFT, with a dipole correction and Gaussian smearing of 0.2 eV, extrapolated to none. r²SCAN+rVV10 relaxed the slabs at a cutoff of 570 eV with a shifted 2×2 mesh, and their energies are single points with a shifted 3×3 mesh. rev-vdW-DF2 and vdW-DF2 each relaxed the lowest structure and its references again, with no search of its own (so a looser form may be lower in it) and with the slab scaled to its own lattice, at 510 eV (570 for vdW-DF2). The free adsorbate is in a box, at Γ with 0.01 eV of smearing. The DFT code's cutoffs are the middle of a smooth edge, and its single points have its search for lower electronic states. The slab's runs have no spin.", "slab": "The slab was cut from the bulk crystal, with 4 atomic layers. The lowest 2 are held at the bulk's places. Its cell has 64 Ru and 4 O, and one adsorbate on one side, which is 0.99 per nm².", "search": "The learned potential PET-MAD with D3 and another learned potential proposed poses from 208 starts and 24 further moves. DFT took a few steps in 10 trials, and went on to relax 2. The search was for the whole molecule, and didn't look for its reactions, whose products may lie much lower. Starts were put in contact, so a barrier may lie between the gas and a structure here.", "known_errors": "This sort of face wasn't checked against measurements. On others r²SCAN+rVV10 mostly bound small adsorbates too strongly, with mean errors of 23% for atoms, radicals and CO on bare metals, 31% for other molecules there and 41% on bare conducting compounds. Against the RPA on its own structures, on Cu, Ru, Mo and TiN, r²SCAN+rVV10 bound molecules more strongly by 0.42 eV on average (44%, in 38 cases), and atoms and radicals by 0.45 eV (12%, in 17). rev-vdW-DF2 did so by 21% and 13%. In 70 random cases, two searches that were at least as thorough as this one differed by over 0.05 eV in five (by up to 1.2 eV, or about 50%), and in a sixth only one of them found a minimum with the molecule whole. So a lower structure is missed in a few per cent or more. In 25 cases, 1.3 to 2 times the area moved the energy by 0.02 eV on average (1%), and 0.19 at most. On ten metallic faces two more held layers moved CO's and O's energies by 0.06 eV on average (2%), and by 0.13 at most.", "adsorption_energy_eV": {"r²SCAN+rVV10": -3.3, "rev-vdW-DF2": -2.74, "vdW-DF2": -2.04}, "agreement": "The 3 functionals agree on the sign. They span 1.26 eV, or 38% of r²SCAN+rVV10's value.", "in_r²SCAN+rVV10": {"geometry": {"about": "A bond here is a distance within 0.4 Å of the sum of two covalent radii, or 0.3 Å with H.", "binding": "Its Si is bonded to 1 O and 1 Ru of the surface. Within the slab 1 Ru–O bond opened.", "bonds_to_the_surface": {"adsorbate Si (which had bonds to 2 F) to surface Ru (which had 1 O among its neighbours)": {"ang": [2.39], "bond_index_ICOBI": [0.62]}, "adsorbate Si (which had bonds to 2 F) to surface O (which had bonds to 3 Ru)": {"ang": [1.67], "bond_index_ICOBI": [0.72]}}, "height_of_its_lowest_Si_over_the_outermost_O_ang": 0.83, "its_most_changed_bonds_free_and_adsorbed_ang": {"Si–F": [[1.599, 1.593], [1.599, 1.593]]}, "angles_free_and_adsorbed_deg": {"at its bonded Si": [[100.6], [103.4]]}, "largest_move_in_the_slab_but_for_H_ang": {"O": 1.21}, "shortest_distance_to_its_periodic_images_ang": 8.29}, "parts_of_the_energy_eV": {"straining_the_slab": 1.41, "straining_the_adsorbate": 0.01, "joining_the_two_in_those_shapes": -4.72}, "rVV10's_term_within_the_whole_eV": -0.27, "bader_charges_e": {"net_on_the_adsorbate's_atoms": 0.85, "at_its_closest_bonds_before_and_after": {"surface Ru (which had 1 O among its neighbours)": [0.24, -0.3], "adsorbate Si (which had bonds to 2 F)": [1.75, 2.6], "surface O (which had bonds to 3 Ru)": [-0.93, -1.33]}}, "dipole_of_the_free_adsorbate_debye": 0.97, "work_function_clean_and_covered_eV": [5.29, 5.83], "d_band_centre_of_the_clean_site_from_the_fermi_level_eV": {"Ru": -1.81}, "vibrations": {"about": "Harmonic and unscaled. The slab is fixed but for atoms bonded to the adsorbate (unless 6.5 or more times as heavy as their partner), so some modes are partly the slab's. The zero-point change is with all of it fixed. The adsorbed list has only modes with over 12% of their kinetic energy on the adsorbate, so it may lack the Si–O stretching against the surface, in which mostly the slab's lighter atom moves. Modes against the surface are rough, and those under 100 cm⁻¹ aren't listed.", "free_per_cm": [864, 845, 340], "adsorbed_per_cm": [893, 872, 715, 496, 363, 325, 282, 223, 174, 157, 144, 113], "change_of_zero_point_energy_on_adsorption_eV": 0.08}, "other_relaxed_structures": [{"binding": "Its Si is bonded to 1 O and 1 Ru of the surface; 1 of its F is bonded to 1 Ru of the surface. Within the slab 2 Ru–O bonds opened.", "closest_bonds": ["adsorbate Si (which had bonds to 2 F) to surface Ru (which had 1 O among its neighbours), 2.39 Å", "adsorbate Si (which had bonds to 2 F) to surface O (which had bonds to 3 Ru), 1.62 Å"], "energy_from_the_same_zero_eV": -3.13}], "structure": {"about": "In Å, from the slab's nearest atom, with z along the outward normal.", "cell_ang": [[10.788, 0.0, 0.0], [-5.394, 9.343, 0.0], [0.0, 0.0, 24.0]], "adsorbate": ["Si -1.40 -0.80 0.45", "F -2.22 0.16 1.41", "F -0.98 -2.01 1.40"], "nearest_atoms_of_the_slab": ["O 0.00 0.00 0.00", "Ru -2.36 -1.36 -1.67", "Ru -0.92 1.03 -1.67", "Ru 0.44 -1.32 -1.67", "Ru -0.96 -3.63 -1.72", "Ru -3.62 0.98 -1.71", "Ru -4.92 -1.38 -1.64", "Ru -3.66 -3.58 -1.64", "Ru 1.71 0.99 -1.73", "Ru -0.96 -0.56 -3.76"]}}, "as_the_other_functionals_relaxed_it": {"rev-vdW-DF2": {"lattice_longer_by_percent": 0.5, "bond_from_its_Si_to_Ru_ang": 2.4}, "vdW-DF2": {"lattice_longer_by_percent": 3.6, "bond_from_its_Si_to_Ru_ang": 2.44}}, "orbital_levels_from_the_vacuum_eV": {"about": "An empty level within 1.2 eV of the vacuum is left out.", "r²SCAN+rVV10": {"free_adsorbate": {"highest_filled": -7.35, "lowest_empty": -2.88}}}, "runs_below": "They are those on the slab with its adsorbate, and any that ran out of memory. The references' had like inputs, and are left out with their warnings. The first steps were stopped after six on purpose, which the DFT code can call a failure.", "run_times": ["relaxations with a learned potential, and not DFT (71 atoms): 21 s on one shared H100.", "search for poses with the learned potential PET-MAD-S 1.6.0 and D3 (71 atoms): 318 s on 16 vCPUs (Intel Xeon).", "r²SCAN+rVV10 first steps from several poses in the DFT code, 3 runs (71 atoms): 605 to 1,601 s each on 8 vCPUs (AMD EPYC, Intel Xeon).", "r²SCAN+rVV10 relaxation (71 atoms): 164 s on 8 vCPUs (AMD EPYC).", "r²SCAN+rVV10 forces at displaced structures, for vibrations, in the DFT code (71 atoms): 1,700 s on 8 vCPUs (AMD EPYC).", "r²SCAN+rVV10 single point, 2 runs (71 atoms): 276 to 643 s each on 8 vCPUs (AMD EPYC).", "rev-vdW-DF2 relaxation (71 atoms): 215 s on 8 vCPUs (Intel Xeon).", "rev-vdW-DF2 single point (71 atoms): 90 s on 8 vCPUs (AMD EPYC).", "vdW-DF2 relaxation (71 atoms): 284 s on 8 vCPUs (Intel Xeon).", "vdW-DF2 single point (71 atoms): 117 s on 8 vCPUs (AMD EPYC)."]}